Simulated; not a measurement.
{"formula": "NaCd2GaF8", "space_group": "Cmmm", "property": "Bader charges", "method": {"name": "r²SCAN, with Bader's analysis of the density", "program": "our DFT code", "known_error": "In our tests on over 100 crystals, our DFT code's and VASP's mean charges of an element differed by 0.01 e in the median, and by about 0.3 e at most, in perchlorates, where our DFT code's match a calculation with all the electrons."}, "notes": ["A Bader charge is not an oxidation state: in a salt it's usually smaller, and in an alloy it also counts how the atoms share the space.", "Our own script averages the atoms' charges, and gives any maximum of the density on a bond between two like atoms of a non-metal or metalloid to those atoms.", "The remaining notes are on the crystal's structure and ground state.", "The gap of a halide in r²SCAN is typically 25 to 35% too narrow, by our tests."], "values": {"mean_charges_e": {"Na": 0.91, "Cd": 1.53, "Ga": 2.21, "F": -0.77}, "mean_basin_volumes_Å3": {"Na": 8.4, "Cd": 14.6, "Ga": 6.5, "F": 15.2}}, "structure": {"cell": {"a": 6.97, "b": 6.99, "c": 6.802}, "sites": [["Na", "2a", 0, 0, 0], ["Cd", "4l", 0, 0.5, 0.2521], ["Ga", "2d", 0, 0, 0.5], ["F", "4g", 0.3069, 0, 0], ["F", "4h", 0.2785, 0, 0.5], ["F", "8n", 0, 0.1833, 0.2971]], "relaxed_in": "r²SCAN", "starting_structure": "a calculated one from the Alexandria database"}, "ground_state": {"method": "r²SCAN", "program": "our DFT code", "energy_above_hull_meV_per_atom": 32, "magnetic_order": "none"}, "run_times": {"this_property": ["Our DFT code, r²SCAN single point with Bader charges (12 atoms, 256 k-points): 28 s on 4 vCPUs (Intel Xeon)."]}}